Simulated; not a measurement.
{"formula": "BiWSbO6", "space_group": "C2", "property": "large polarons", "method": {"name": "r²SCAN, by Fröhlich's model and Feynman's solution of it, from the band masses, the Born charges and the vibrations at Γ", "program": "dft", "known_error": "In our tests on six simple semiconductors and halides, the electrons' coupling lay within 20% of the value that follows from measurements in five (listed by Devreese, arXiv:cond-mat/0004497) and was half of it in CuCl (whose measured phonon we took from memory), and holes, edges of d or f bands and compounds of Pb, Bi or Po weren't tested."}, "notes": ["Spin–orbit coupling is left out. Where an edge is made of the levels of Bi or W or Sb, other than s levels, it can change that carrier's mass severalfold, and the other values change with the mass.", "Masses are in electron masses, at the polar phonons' energy from each band edge, and α is the Fröhlich coupling. The model leaves out short-range forces, which can trap a carrier whatever its α.", "Here k is in the reciprocal vectors of the cell that is given.", "The remaining notes are on the crystal's structure and ground state.", "With spin–orbit coupling a gap in r²SCAN is usually too narrow, so it needn't be nearer the real one than the gap without."], "caution": "Some of these results are doubtful; see the notes after them.", "values": {"electron_frohlich_coupling": 3.46, "electron_polaron_binding_meV": 201, "electron_polaron_mass_m_e": 5.0, "hole_frohlich_coupling": 3.69, "hole_polaron_binding_meV": 214, "hole_polaron_mass_m_e": 6.1, "mean_longitudinal_polar_phonon_meV": 55}, "structure": {"cell": {"a": 16.363, "b": 5.648, "c": 5.505, "beta": 90.09}, "sites": [["Bi", "4c", 0.1756, 0, 0.0138], ["W", "2a", 0, 0.5661, 0], ["W", "2b", 0, 0.07, 0.5], ["Sb", "4c", 0.1727, 0.4658, 0.4877], ["O", "4c", 0.0089, 0.3619, 0.7523], ["O", "4c", 0.0082, 0.8689, 0.7466], ["O", "4c", 0.1128, 0.1397, 0.4663], ["O", "4c", 0.1099, 0.6403, 0.0331], ["O", "4c", 0.2447, 0.3163, 0.239], ["O", "4c", 0.2563, 0.8139, 0.2592]], "relaxed_in": "r²SCAN", "starting_structure": "a calculated one from the Materials Project"}, "ground_state": {"method": "r²SCAN", "program": "dft", "energy_above_hull_meV_per_atom": 13, "magnetic_order": "none"}, "notes_on_the_results": {"notes": ["ε∞ is 5.28 and ε₀ is 23.2, and 1/ε∞ − 1/ε₀, as a mean over directions, is 0.146. The longitudinal polar modes that screen most lie between 14 and 106 meV. One mean stands for them only roughly.", "Electrons, at a point near k = (1, 0, −0.13): the conductivity mass is 1.5, and α uses ⟨√m⟩² = 2.0. Summed over the polar modes, α is 3.46, and with a mean phonon of 56 meV the length √(ħ/2mω) is 5.9 Å. The polaron is bound by 201 meV, and its mass is 5.0. With the band's anisotropy, the coupling adds to the polaron's mass, to first order, as α = 4.93 would in a round band. By direction and band, the masses run from about 0.67 to 49 or more, so one mass stands for them only roughly. So heavy a carrier, with so short a length, may really be a small polaron, which this model doesn't describe. Many carriers would lie further from the edge than the band was followed, so the conductivity mass and the polaron's mass are rough.", "Holes, at a point near k = (1, 0.33, −0.5): the conductivity mass is 2.5, and α uses ⟨√m⟩² = 2.2. Summed over the polar modes, α is 3.69, and with a mean phonon of 55 meV the length √(ħ/2mω) is 5.6 Å. The polaron is bound by 214 meV, and its mass is 6.1. So heavy a carrier, with so short a length, may really be a small polaron, which this model doesn't describe.", "Each band within 0.12 eV of an edge is calculated out to 0.4 Å⁻¹ from it, and interpolated smoothly between the calculated directions. The conductivity mass is from the carriers' mean squared speed in those bands, by Boltzmann's weights. Their kT is set to two fifths of the phonons' energy, so that a parabolic band's current would be carried at that energy.", "For the coupling and the range of masses, a band is taken as a parabola in each direction, which understates α and the polaron's mass where it flattens further out. Where it doesn't reach the phonons' energy, the parabola is fitted where it comes nearest to that, and is rough. In the coupling, a split-off band counts by its Boltzmann factor at 300 K, or is left out if it's over 0.04 eV away and flat in some direction. A polaron's mass is the conductivity mass times the factor that Feynman's whole solution gives for the ellipsoid that best fits its band.", "The lowest vibration at Γ, at 24 cm⁻¹, is too near zero to tell whether the crystal would distort.", "The remaining notes are on the crystal's structure and ground state.", "Without spin–orbit coupling, a wide gap in r²SCAN of an oxide of Bi is typically within about 10% of the measured edge of absorption."]}, "run_times": {"this_property": ["r²SCAN DFPT Γ-point phonons, permittivity and Born charges with their ground state (18 atoms, 60 k-points, further k-points of its own for the field's response): 4.1 min on 4 vCPUs (AMD EPYC 9R45).", "r²SCAN single point with band energies, 2 runs (18 atoms, 36 k-points): 27 s (bands at 196 k-points) and 64 s (bands at 197 k-points) on 16 vCPUs (Intel Xeon).", "r²SCAN single point with band energies, 2 runs (18 atoms, 36 k-points): 18 s (bands at 1 k-point) and 26 s (bands at 20 k-points) on 4 vCPUs (Intel Xeon).", "r²SCAN single point with band energies (18 atoms, 36 k-points, bands at 197 k-points): 98 s on 4 vCPUs (Intel Xeon).", "Together these used 50 vCPU-minutes."]}}